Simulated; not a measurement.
{"formula": "KTbO2", "space_group": "R-3m", "property": "orbital make-up of the electronic states", "method": {"name": "r²SCAN, with Löwdin's projections of the states", "program": "our DFT code", "known_error": "In our tests on 61 crystals, our DFT code and VASP agreed within 0.05 eV on a centre and 1 point on a share nine times in ten, but another choice of orbitals often changes a share by 10 to 60% of itself, and typically moves a centre by 0.1 eV, or by 0.3 for an early metal's d and 0.7 for a metal's p."}, "notes": ["Our DFT code projects the states on free atoms' orbitals, made orthogonal by Löwdin's method, and our own script averages over energy, so counts and shares are approximate.", "A shell's centre is the mean energy of the middle 80% of its filled states, over all its element's atoms, and its marks are the means around their 10% and 90% points. Its count includes its share of the bonds, so a formally empty shell has one too.", "What a shell has below the lowest energy that is counted, as in the 2s bands of N, O and F, is left out, so its count can be short.", "Energies are from the valence-band top, and states are counted down to −12 eV, or −17 for K 3p. A shell may have gaps between its marks, so its centre is a mean and needn't be a level. Weight in a distant band can pull a mark far out, and the centre too.", "The shares of the highest filled and the lowest empty state are means over any states that are degenerate with them. Those within 0.3 eV can differ, since a flatter band nearby can outweigh that state.", "The rest of the states lies in shells that aren't named, such as most elements' outer s, or in no orbital, as between the atoms. Most metals' empty p shells aren't projected on, so their neighbours' counts and shares take in part of that weight.", "The d shell of Tb is wide enough to take in part of the neighbours' states, so its weight in the filled states can be too high.", "The remaining notes are on the crystal's structure and ground state.", "Tb is calculated as trivalent, with its 4f electrons held in the core, so their moment and levels are left out. Its PAW file is pslibrary's, regenerated with an added f projector that was set by agreement with VASP.", "Tb's filled 4f level can really lie above the anions' bands, and narrow the gap greatly.", "The gap in r²SCAN is usually too narrow, unless a real 4f level lies inside it."], "values": {"filled_shells": {"K 3p": {"electrons_per_atom": 6.0, "centre_eV": -12.19, "lower_mark_eV": -12.5, "upper_mark_eV": -12.0}, "Tb 5d": {"electrons_per_atom": 1.3, "centre_eV": -1.59, "lower_mark_eV": -2.3, "upper_mark_eV": -0.8}, "O 2p": {"electrons_per_atom": 5.0, "centre_eV": -1.05, "lower_mark_eV": -2.0, "upper_mark_eV": -0.2}}, "shares_within_0.3_eV_of_the_valence_band_top_percent": {"O 2p": 95, "Tb 5d": 1, "the rest": 4}, "shares_within_0.3_eV_of_the_conduction_band_bottom_percent": {"Tb 5d": 63, "O 2p": 7, "the rest": 30}, "shares_of_the_highest_filled_state_percent": {"O 2p": 98, "the rest": 2}, "shares_of_the_lowest_empty_state_percent": {"Tb 5d": 63, "O 2p": 6, "the rest": 30}}, "structure": {"cell": {"a": 3.477, "c": 18.604}, "sites": [["K", "3a", 0, 0, 0], ["Tb", "3b", 0, 0, 0.5], ["O", "6c", 0, 0, 0.2291]], "relaxed_in": "r²SCAN", "starting_structure": "a calculated one, made by putting other elements into a structure from the Materials Project or the Crystallography Open Database and relaxing it with the learned potential PET-OMat"}, "ground_state": {"method": "r²SCAN", "program": "our DFT code", "energy_above_hull_meV_per_atom": 0, "magnetic_order_without_4f_moments": "none"}, "notes_on_the_results": {"notes": ["The highest energy at which K 3p holds most of the states is −11.96 eV, and the next band begins 9.20 eV above that."]}, "run_times": {"this_property": ["Our DFT code, r²SCAN single point with density of states (4 atoms, 9×9×9 k-mesh, 19×19×19 k-mesh for the density of states): 23 s on 4 vCPUs (Intel Xeon)."]}}